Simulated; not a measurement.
{"formula": "Ba3NpTi2O9", "space_group": "P-3m1", "property": "relaxed structure and formation energy", "method": {"name": "r²SCAN", "program": "dft", "known_error": "On compounds of Pa to Cm in our tests, with or without rVV10, it missed over 50 measured formation enthalpies by 0.07 to 0.08 eV per atom and 147 volumes by 2.2% on average."}, "notes": ["A learned potential took the relaxation's first steps, and DFT finished it. No distortion of lower symmetry was looked for, except any that an order of spins or orbitals brings, so the crystal may be unstable against one.", "The values with spin–orbit coupling rest on a further run, with no atom moved and the spins started along c. All the others leave it out. With Pa to Cm we haven't tested the coupling's effect on the formation energy against measurement, and it can differ much between functionals and between programs.", "The hull is built from a list of measured and predicted phases of these elements, in the same method. Most of those were relaxed by a learned potential and then loosely by DFT, which in a few left the potential's cell as it was.", "In our tests the cohesive energies of 22 transition metals missed by 0.4 eV per atom on average, and a compound carries its elements' errors in proportion.", "In our tests the cohesive energies of Th to Cm missed by up to 1 eV per atom.", "A label such as Ba1 counts that element's sites, in the structure's order.", "The formation energy is relative to bcc Ba, α-Np, ω-Ti (lower in r²SCAN than its usual form) and O₂ molecules.", "Our list of phases has no other structure of this formula, so none was compared.", "A partly filled 5f shell has several states in r²SCAN, and a calculation can end in one that is up to 0.1 eV per atom above the lowest, with another gap and another ranking of the magnetic orders.", "The moments on neptunium are the spins alone, without the orbital moment, which opposes the spin and is usually as large or larger. The real moments on neptunium, and their order, may be quite different, or they may vanish.", "Neptunium has no stable isotope, so this crystal is radioactive.", "Its gap is called direct or indirect in the zone of the magnetic cell, which is twice as large as the crystal's primitive cell and folds its bands. r²SCAN puts the filled 5f levels of neptunium too high and the empty ones too low, so the real gap may be much wider than r²SCAN's, as it was by 1.5 to 2 eV in our tests of three dioxides.", "With spin–orbit coupling a gap in r²SCAN is usually too narrow, so it needn't be nearer the real one than the gap without.", "r²SCAN can choose the wrong magnetic order, or give one to a crystal that really has none."], "caution": "Some of these results are doubtful; see the notes after them.", "values": {"formation_energy_eV_per_atom": -3.398, "energy_above_hull_meV_per_atom": 19, "cohesive_energy_eV_per_atom": 6.43, "band_gap_eV": 0.99, "gap_is_direct": true, "least_direct_gap_eV": 0.99, "density_g_per_cm3": 6.97, "volume_Å3_per_atom": 14.11, "magnetic_order": "antiferromagnetic", "kind_of_order_is_decided_in_this_method": false, "net_moment_μB_per_formula_unit": 0.0, "formation_energy_with_spin_orbit_eV_per_atom": -3.401, "band_gap_with_spin_orbit_eV": 0.83, "dimensions_of_bonding": 3, "is_polar": false, "nearest_neighbours_Å": {"Ti–O": 1.96, "Np–O": 2.21, "Ba–O": 2.84}, "neighbours": {"Ba1": "12 O (6 at 2.90 and 6 at 2.91 Å) [BaO₁₂ cuboctahedron]", "Ba2": "12 O (3 at 2.84, 6 at 2.91 and 3 at 3.07 Å) [BaO₁₂ cuboctahedron]", "Np": "6 O at 2.21 Å [NpO₆ octahedron]", "Ti": "6 O (3 at 1.96 and 3 at 2.03 Å) [TiO₆ octahedron]", "O1": "2 Ti at 2.03 Å (180° apart) and 4 Ba (2 at 2.84 and 2 at 2.91 Å)", "O2": "1 Ti at 1.96 Å, 1 Np at 2.21 Å and 4 Ba (1 at 2.90, 2 at 2.91 and 1 at 3.07 Å)"}, "shortest_distances_of_other_pairs_Å": {"Ba–Ti": 3.43, "Ba–Np": 3.6}, "lowest_mixture_of_other_formulas": [{"formula": "BaTiO3", "space_group": "R3m", "share_of_atoms": 0.667, "formation_energy_eV_per_atom": -3.408, "structure_is_from": "the Materials Project"}, {"formula": "BaNpO3", "space_group": "Pnma", "share_of_atoms": 0.333, "formation_energy_eV_per_atom": -3.433, "structure_is_by_analogy": true}], "energy_above_that_mixture_meV_per_atom": 19}, "structure": {"cell": {"a": 5.825, "c": 7.205}, "sites": [["Ba", "1a", 0, 0, 0], ["Ba", "2d", "1/3", "2/3", 0.3171], ["Np", "1b", 0, 0, 0.5], ["Ti", "2d", "1/3", "2/3", 0.8412], ["O", "3e", 0.5, 0, 0], ["O", "6i", 0.176, 0.824, 0.6826]], "relaxed_in": "r²SCAN", "before_relaxation": {"source": "a calculated one from the Alexandria database", "space_group": "P-3m1", "cell": {"a": 5.862, "c": 7.232}, "sites": [["Ba", "1a", 0, 0, 0], ["Ba", "2d", "1/3", "2/3", 0.3216], ["Np", "1b", 0, 0, 0.5], ["Ti", "2d", "1/3", "2/3", 0.844], ["O", "3e", 0.5, 0, 0], ["O", "6i", 0.1733, 0.8267, 0.6778]]}}, "notes_on_the_results": {"notes": ["Through its 12 O, Ba1 shares faces with 6 Ba, 2 Np and 6 Ti, and corners with 12 Ba. Through its 12 O, Ba2 shares faces with 6 Ba, 3 Np and 5 Ti, and corners with 12 Ba. Through its 6 O, Np shares faces with 8 Ba, and corners with 6 Ti. Through its 6 O, Ti shares faces with 8 Ba, and corners with 3 Np and 3 Ti (Ti–O–Ti 180°).", "The magnetic order is undecided, since the states that were compared may fill their orbitals differently.", "A run with spin–orbit coupling can settle in several states, so it was started both afresh and from the saved density of a run without the coupling. The start from the density gives the values with the coupling, since it ended 120 meV per Np atom below the fresh start, which had a gap of 0.71 eV. These starts can't rule out a still lower state. Each run that read the density was on the DFT code, and its time includes a repeat of the run that saved it."]}, "run_times": {"relaxation_and_ground_state": ["The learned potential PET-OMat, first guess at the structure, which DFT may not use (15 atoms): 6 s on 4 vCPUs (Intel Xeon).", "r²SCAN single point, 11 runs (15 atoms): from 12 s to 3.2 min (both of those: 72 k-points, spin-polarised, light settings) on 4 vCPUs, summing to 12 min.", "r²SCAN single point, 10 runs (spin-polarised): from 12 s (30 atoms, 50 k-points, light settings) to 9.8 min (30 atoms, 108 k-points) on 16 vCPUs, summing to 19 min.", "r²SCAN relaxation, 3 runs (spin-polarised): from 78 s (15 atoms, 90 k-points, 9 steps) to 2.2 min (15 atoms, 243 k-points, 7 steps) on 16 vCPUs, summing to 5.0 min.", "r²SCAN single point with band energies, 3 runs (30 atoms, spin-polarised): from 2.6 min (36 k-points, bands at 11 k-points) to 18 min (108 k-points, bands at 43 k-points) on 16 vCPUs, summing to 27 min.", "r²SCAN+SOC single point with band energies, 4 runs (30 atoms, 36 k-points): from 5.8 min (bands at 11 k-points) to 50 min (with a search for the band edges over many further k-points) on 16 vCPUs (Intel Xeon), summing to 1.9 h.", "Together these used 44 vCPU-hours."]}}